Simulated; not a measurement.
{"formula": "TlMgMnCl5", "space_group": "C2/c", "property": "Bader charges", "method": {"name": "r²SCAN+U+rVV10 (U = 1.7 eV on Mn), with Bader's analysis of the density", "program": "our DFT code", "known_error": "In our tests on over 100 crystals, our DFT code's and VASP's mean charges of an element differed by 0.01 e in the median, and by about 0.3 e at most, in perchlorates, where our DFT code's match a calculation with all the electrons."}, "notes": ["Sites are numbered by element in the order of the structure's list, and are given only where an element's atoms differ by 0.05 e or more.", "A Bader charge is not an oxidation state: in a salt it's usually smaller, and in an alloy it also counts how the atoms share the space.", "Our own script averages the atoms' charges, and gives any maximum of the density on a bond between two like atoms of a non-metal or metalloid to those atoms.", "The values leave out spin–orbit coupling.", "The remaining notes are on the crystal's structure and ground state.", "In our tests on five chlorides and bromides, the gap in r²SCAN with a U was up to 1.5 eV too narrow.", "With spin–orbit coupling a gap in r²SCAN+U+rVV10 is usually too narrow, so it needn't be nearer the real one than the gap without.", "r²SCAN+U+rVV10 can choose the wrong magnetic order, or give one to a crystal that really has none."], "caution": "The crystal's structure or ground state is in some doubt; see the notes after the results.", "structure": {"cell": {"a": 8.479, "b": 11.526, "c": 9.114, "beta": 110.09}, "sites": [["Tl", "4e", 0, 0.3396, 0.25], ["Mg", "4a", 0, 0, 0], ["Mn", "4e", 0, 0.6816, 0.25], ["Cl", "4e", 0, 0.0702, 0.25], ["Cl", "8f", 0.1125, 0.1987, 0.5997], ["Cl", "8f", 0.1959, 0.4304, 0.9499]], "relaxed_in": "r²SCAN+U+rVV10 (U = 1.7 eV on Mn)", "starting_structure": "a calculated one from the Alexandria database"}, "values": {"mean_charges_e": {"Tl": 0.78, "Mg": 1.75, "Mn": 1.42, "Cl": -0.79}, "charges_of_unlike_sites_e": {"Cl1": -0.84, "Cl2": -0.77, "Cl3": -0.78}, "mean_basin_volumes_Å3": {"Tl": 31.0, "Mg": 5.6, "Mn": 14.1, "Cl": 31.7}}, "ground_state": {"method": "r²SCAN+U+rVV10", "program": "our DFT code", "energy_above_hull_meV_per_atom": 62, "magnetic_order": "antiferromagnetic"}, "notes_on_the_results": {"notes": ["The remaining notes are on the crystal's structure and ground state.", "The ground state's band edges weren't searched for again with spin–orbit coupling, so its gap with that may be too wide."]}, "run_times": {"this_property": ["Our DFT code, r²SCAN+U+rVV10 single point with Bader charges (32 atoms, 48 k-points, spin-polarised): 63 s on 16 vCPUs (Intel Xeon)."]}}